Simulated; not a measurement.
{"material": "amorphous Si₇₈La₁₆B₆ oxynitride with 44% N", "family": "silicate glasses and oxynitrides", "design": {"base": "Si", "second": "B", "second_percent": 6, "third": "La", "third_percent": 16, "fourth": null, "fourth_percent": 0, "nitrogen": 44}, "nominal_atomic_percent": {"B": 2.35, "La": 6.28, "N": 26.74, "O": 34.03, "Si": 30.6}, "method": "One cell of this glass, which learned potentials quenched from the melt and DFT then relaxed. One cell's values scatter about the glass's. Springs kept the hot anions from pairing. So fast a quench leaves more disorder than a real glass has, and the composition may really crystallise or unmix. VASP then calculated the cells in r²SCAN+rVV10 at one k-point, without spin. A learned potential proposes how the ions follow a strain or a field, and directions in which it slides are pinned. That can leave one cell's modulus a fifth too high. The moduli are Voigt's averages, an upper bound. Neighbours are counted within 1.32 times the cation's usual distance to its three nearest anions, and their means are over the cations. The mean bond length averages each kind of bond's median. The formation energy is from the elements' crystals and molecules, with no correction. The electrons' responses are plain r²SCAN's. The spectrum is of independent electrons on a finer mesh, with the empty bands raised by HSE06's shift. Tauc's line is fitted where α is 30,000 to 200,000 per cm, and no gap is given where it ends well below the cells' lowest transitions. The index is at 633 nm, from ε∞ in a finite field, with that spectrum's dispersion.", "check_against_measurements": {"summary": "Against measurements on dense films and bulk glasses of oxides and oxynitrides, this method's mean error, and its root-mean-square error in a change, were: density 1% low and 5% (45 cases); Young's modulus 18% low and 21% (29 cases); index 1% high and 3% (34 cases); dielectric constant κ 3% low and 37% (76 cases); Tauc gap 13% low and 23% (31 cases, and 1 with no value). Over amorphous materials of all sorts, they were 1% high and 2% for 50 bond lengths, and 1% high and 13% for 53 coordination numbers. No formation energy or thermal conductivity was compared.", "properties": {"density": {"bar": "met", "least_change_taken_as_resolved": "12%"}, "Young's modulus": {"bar": "missed, with an error in a change of 21% (23% among films), against a bar of 11% and 64% for predicting no change", "least_change_taken_as_resolved": "26%"}, "refractive index": {"bar": "missed, with an error in a change of 4.1% among films, against a bar of 3.5% and 19% for predicting no change", "least_change_taken_as_resolved": "7%"}, "dielectric constant κ": {"bar": "missed, with an error in a change of 37% (45% among films), against a bar of 15% and 90% for predicting no change", "least_change_taken_as_resolved": "45%"}, "Tauc gap": {"bar": "missed, with an error in a change of 23%, against a bar of 9% and 39% for predicting no change", "least_change_taken_as_resolved": "26%"}, "mean bond length": {"bar": "missed, with an error in a change of 2.7% among films, against a bar of 2% and 22% for predicting no change", "least_change_taken_as_resolved": "4%"}, "mean coordination number": {"bar": "missed, with an error in a change of 13% (15% among films), against a bar of 10% and 69% for predicting no change", "least_change_taken_as_resolved": "17%"}}}, "atoms_in_the_cell": {"B": 3, "La": 6, "N": 27, "O": 33, "Si": 30}, "density_g_per_cm3": 3.402, "youngs_modulus_gpa": 119.578, "mean_coordination": 4.41, "mean_bond_length_angstrom": 1.907, "formation_energy_ev_per_atom": -2.154, "bulk_modulus_gpa": 90.013, "shear_modulus_gpa": 46.762, "failures": [], "structure_from_the_learned_potential": {"cubic_cell_side_angstrom": 10.862, "positions_angstrom": {"B": [[3.838, 7.524, 0.56], [1.216, 2.968, 6.291], [3.263, 2.45, 0.193]], "La": [[5.079, 4.784, 9.872], [8.093, 0.029, 1.127], [5.144, 10.659, 6.484], [5.585, 3.843, 6.335], [10.109, 3.813, 0.54], [4.646, 5.104, 2.736]], "N": [[3.076, 2.335, 9.569], [10.623, 8.453, 1.529], [0.498, 7.35, 9.771], [6.87, 9.174, 7.725], [7.552, 8.769, 10.566], [6.393, 2.626, 8.78], [6.291, 6.448, 0.907], [9.554, 9.145, 8.444], [1.128, 1.67, 3.224], [1.002, 8.721, 4.237], [6.939, 3.988, 4.254], [2.991, 0.199, 7.535], [4.806, 8.652, 0.379], [0.938, 3.089, 7.708], [8.877, 10.465, 6.308], [6.815, 1.576, 5.533], [9.425, 3.162, 9.261], [4.412, 3.058, 0.835], [5.666, 0.603, 0.396], [6.658, 1.783, 2.497], [7.868, 0.346, 9.541], [8.981, 1.747, 4.153], [2.185, 2.029, 5.746], [0.679, 3.668, 5.161], [5.073, 0.098, 8.942], [7.709, 7.193, 6.503], [7.421, 4.576, 10.247]], "O": [[3.093, 10.579, 10.347], [4.598, 5.907, 5.002], [2.548, 7.392, 6.08], [10.151, 10.543, 3.015], [7.088, 9.08, 4.873], [7.361, 6.536, 3.626], [9.253, 8.272, 3.865], [0.901, 5.911, 0.8], [9.236, 6.282, 0.472], [1.916, 4.763, 9.6], [3.608, 4.125, 7.676], [3.989, 1.13, 2.653], [0.195, 7.716, 6.918], [5.669, 6.416, 8.286], [3.765, 8.337, 4.029], [3.664, 6.843, 1.687], [9.802, 1.828, 1.609], [10.561, 0.772, 8.507], [3.186, 6.974, 10.274], [7.016, 8.76, 2.258], [4.987, 8.124, 6.378], [9.374, 2.175, 6.751], [0.62, 6.258, 4.727], [0.607, 10.511, 6.424], [2.907, 10.485, 5.03], [2.231, 1.796, 0.88], [2.295, 10.176, 2.435], [9.618, 5.192, 6.203], [9.6, 4.891, 3.65], [3.054, 3.702, 3.637], [7.61, 4.573, 7.557], [9.348, 6.392, 8.462], [8.004, 4.618, 1.865]], "Si": [[10.28, 2.331, 8.107], [10.384, 7.652, 8.42], [2.375, 3.546, 8.547], [3.981, 7.341, 5.334], [4.68, 10.206, 10.56], [8.506, 1.215, 5.742], [7.925, 9.559, 9.15], [7.978, 5.019, 3.457], [10.557, 4.984, 4.946], [6.211, 7.579, 7.381], [7.7, 5.642, 0.587], [10.555, 8.941, 3.086], [1.037, 7.575, 5.53], [6.433, 8.109, 0.742], [7.94, 8.992, 6.326], [7.656, 8.137, 3.63], [5.215, 1.72, 1.671], [3.38, 0.702, 9.032], [2.515, 9.395, 3.852], [8.549, 5.867, 7.165], [6.361, 1.098, 9.539], [2.043, 0.399, 6.222], [10.622, 7.19, 0.543], [10.271, 1.307, 3.09], [1.718, 6.252, 10.244], [1.869, 2.837, 4.242], [2.407, 0.951, 2.269], [7.807, 3.596, 8.975], [10.189, 10.44, 7.462], [7.263, 2.296, 3.957]]}}, "structure_relaxed_by_dft": {"cubic_cell_side_angstrom": 10.846, "positions_angstrom": {"B": [[3.842, 7.516, 0.56], [1.231, 2.969, 6.271], [3.251, 2.456, 0.189]], "La": [[5.059, 4.769, 9.862], [8.074, 0.037, 1.146], [5.164, 10.632, 6.46], [5.581, 3.9, 6.356], [10.07, 3.812, 0.534], [4.646, 5.091, 2.737]], "N": [[3.073, 2.324, 9.551], [10.604, 8.468, 1.513], [0.506, 7.333, 9.758], [6.862, 9.145, 7.727], [7.547, 8.757, 10.558], [6.369, 2.633, 8.773], [6.261, 6.438, 0.878], [9.547, 9.141, 8.438], [1.117, 1.646, 3.216], [0.999, 8.713, 4.222], [6.898, 3.983, 4.254], [2.991, 0.187, 7.519], [4.796, 8.646, 0.387], [0.946, 3.097, 7.681], [8.865, 10.454, 6.311], [6.794, 1.565, 5.529], [9.421, 3.154, 9.247], [4.405, 3.069, 0.825], [5.654, 0.612, 0.393], [6.645, 1.782, 2.493], [7.856, 0.353, 9.53], [8.957, 1.752, 4.151], [2.203, 2.027, 5.727], [0.679, 3.656, 5.139], [5.065, 0.086, 8.928], [7.713, 7.172, 6.484], [7.432, 4.55, 10.249]], "O": [[3.076, 10.56, 10.341], [4.586, 5.891, 5.003], [2.547, 7.385, 6.072], [10.108, 10.524, 3.02], [7.078, 9.082, 4.875], [7.316, 6.538, 3.635], [9.239, 8.245, 3.868], [0.898, 5.903, 0.811], [9.217, 6.285, 0.497], [1.935, 4.739, 9.611], [3.606, 4.125, 7.66], [3.978, 1.123, 2.638], [0.182, 7.696, 6.894], [5.657, 6.349, 8.204], [3.771, 8.318, 4.007], [3.657, 6.819, 1.681], [9.771, 1.831, 1.609], [10.572, 0.778, 8.492], [3.195, 6.949, 10.253], [7.004, 8.753, 2.26], [4.996, 8.111, 6.355], [9.36, 2.175, 6.739], [0.632, 6.246, 4.697], [0.608, 10.504, 6.4], [2.914, 10.462, 5.011], [2.22, 1.809, 0.877], [2.3, 10.147, 2.407], [9.664, 5.19, 6.249], [9.553, 4.89, 3.677], [3.047, 3.683, 3.599], [7.622, 4.56, 7.553], [9.316, 6.408, 8.481], [7.968, 4.629, 1.88]], "Si": [[10.276, 2.336, 8.087], [10.376, 7.651, 8.412], [2.377, 3.535, 8.533], [3.978, 7.335, 5.322], [4.671, 10.194, 10.545], [8.487, 1.213, 5.736], [7.916, 9.552, 9.142], [7.939, 5.021, 3.47], [10.546, 4.978, 4.949], [6.216, 7.556, 7.358], [7.682, 5.638, 0.588], [10.533, 8.927, 3.079], [1.034, 7.563, 5.511], [6.424, 8.102, 0.742], [7.946, 8.976, 6.326], [7.639, 8.133, 3.636], [5.203, 1.728, 1.664], [3.369, 0.685, 9.016], [2.515, 9.376, 3.831], [8.556, 5.86, 7.17], [6.345, 1.096, 9.524], [2.053, 0.398, 6.204], [10.605, 7.187, 0.547], [10.245, 1.303, 3.094], [1.721, 6.235, 10.234], [1.866, 2.821, 4.221], [2.394, 0.94, 2.251], [7.801, 3.579, 8.968], [10.184, 10.433, 7.452], [7.239, 2.297, 3.96]]}}, "run_times": ["melt and quench on the learned potential PET-MAD-S 1.6, 6 runs (97 to 102 atoms): 4,440 to 7,670 s each on 4 vCPUs (AMD EPYC, Intel Xeon).", "r²SCAN+rVV10 relaxation in VASP, 6 runs (97 to 102 atoms): 271 to 3,839 s each on 16 vCPUs (AMD EPYC, Intel Xeon).", "r²SCAN response to a field in VASP, 3 runs (97 to 102 atoms): 876 to 1,918 s each on 16 vCPUs (AMD EPYC, Intel Xeon).", "r²SCAN+rVV10 force constants in VASP, 3 runs (97 to 102 atoms): 470 to 972 s each on 16 vCPUs (Intel Xeon).", "r²SCAN+rVV10 elastic constants in VASP, 6 runs (97 to 102 atoms): 795 to 2,296 s each on 16 vCPUs (AMD EPYC, Intel Xeon).", "HSE06 levels in VASP, 4 runs (97 to 102 atoms): 176 to 962 s each on 16 vCPUs (AMD EPYC, Intel Xeon).", "r²SCAN optical spectrum in VASP, 4 runs (97 to 102 atoms): 510 to 892 s each on 16 vCPUs (AMD EPYC, Intel Xeon).", "r²SCAN response to a field in VASP, with no result: 133 s on 16 vCPUs (AMD EPYC)."]}